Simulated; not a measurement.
{"material": "amorphous Zn₄₄Ga₂₈Sn₂₈ oxide", "family": "amorphous oxide semiconductors", "design": {"base": "Zn", "second": "Ga", "second_percent": 28, "third": "Sn", "third_percent": 28, "fourth": null, "fourth_percent": 0}, "nominal_atomic_percent": {"Ga": 11.57, "O": 58.68, "Sn": 11.57, "Zn": 18.18}, "method": "One cell of this glass, which learned potentials quenched from the melt and DFT then relaxed. One cell's values scatter about the glass's. Springs kept the hot anions from pairing. So fast a quench leaves more disorder than a real glass has, and the composition may really crystallise or unmix. VASP then calculated the cells in r²SCAN+rVV10 at one k-point, without spin. A cell counts as relaxed if no force is over 0.15 eV/Å. A learned potential proposes how the ions follow a strain or a field, and directions in which it slides are pinned. That can leave one cell's modulus a fifth too high. The moduli are Voigt's averages, an upper bound. Neighbours are counted within 1.32 times the cation's usual distance to its three nearest anions, and their means are over the cations. The mean bond length averages each kind of bond's median. The formation energy is from the elements' crystals and molecules, whose runs had their own cutoff and k-meshes, with no correction. The electrons' responses are plain r²SCAN's. ε∞ is from our DFT code, by perturbation theory on a 3×3×3 mesh, with the cells as VASP had relaxed them. The ions' part of κ is VASP's, with Born charges from a finite field at one k-point. The spectrum is VASP's, of independent electrons on a 3×3×3 mesh, with the empty bands raised by HSE06's shift. Tauc's line is fitted where α is 30,000 to 200,000 per cm, and no gap is given where it ends well below the cells' lowest transitions. The index is at 633 nm, from our DFT code's ε∞, with that spectrum's dispersion.", "check_against_measurements": {"summary": "Against measurements on dense films and bulk glasses of oxides and oxynitrides, this method's mean error, and its root-mean-square error in a change, were: density 1% low and 5% (45 cases); Young's modulus 18% low and 21% (29 cases); index 1% high and 3% (34 cases); dielectric constant κ 3% low and 37% (76 cases); Tauc gap 13% low and 23% (31 cases, and 1 with no value). Over amorphous materials of all sorts, they were 1% high and 2% for 50 bond lengths, and 1% high and 13% for 53 coordination numbers. No formation energy or thermal conductivity was compared. Those cases had ε∞ from VASP's finite field at one k-point, so the index and κ with our DFT code's ε∞ haven't been compared with measurements.", "properties": {"density": {"bar": "met", "least_change_taken_as_resolved": "12%"}, "Young's modulus": {"bar": "missed, with an error in a change of 21% (23% among films), against a bar of 11% and 64% for predicting no change", "least_change_taken_as_resolved": "26%"}, "refractive index": {"bar": "missed, with an error in a change of 4.1% among films, against a bar of 3.5% and 19% for predicting no change", "least_change_taken_as_resolved": "7%"}, "dielectric constant κ": {"bar": "missed, with an error in a change of 37% (45% among films), against a bar of 15% and 90% for predicting no change", "least_change_taken_as_resolved": "57%"}, "mean bond length": {"bar": "missed, with an error in a change of 2.7% among films, against a bar of 2% and 22% for predicting no change", "least_change_taken_as_resolved": "4%"}, "mean coordination number": {"bar": "missed, with an error in a change of 13% (15% among films), against a bar of 10% and 69% for predicting no change", "least_change_taken_as_resolved": "17%"}}}, "atoms_in_the_cell": {"Ga": 12, "O": 61, "Sn": 12, "Zn": 19}, "density_g_per_cm3": 5.744, "youngs_modulus_gpa": 92.539, "mean_coordination": 4.837, "mean_bond_length_angstrom": 1.986, "formation_energy_ev_per_atom": -1.73, "static_dielectric_constant": 14.506, "refractive_index": 2.056, "bulk_modulus_gpa": 89.033, "shear_modulus_gpa": 34.874, "electronic_dielectric_constant": 4.029, "hse06_gap_between_levels_at_gamma_ev": 2.438, "failures": [], "structure_from_the_learned_potential": {"cubic_cell_side_angstrom": 10.942, "positions_angstrom": {"Ga": [[3.604, 5.151, 10.846], [10.293, 7.65, 5.615], [1.76, 0.785, 8.539], [0.129, 10.786, 5.731], [7.342, 7.427, 4.286], [1.63, 2.42, 4.402], [8.512, 4.952, 8.584], [3.709, 3.567, 2.682], [2.024, 0.634, 1.864], [1.818, 5.837, 4.679], [8.353, 9.965, 6.217], [10.821, 4.346, 6.331]], "O": [[7.143, 5.015, 7.417], [4.666, 9.637, 8.355], [7.395, 2.024, 8.168], [5.421, 3.65, 9.793], [9.671, 0.433, 6.944], [6.421, 0.239, 3.091], [2.972, 2.184, 5.586], [10.423, 5.381, 1.997], [9.039, 6.871, 4.441], [9.562, 3.606, 7.753], [5.865, 6.327, 4.133], [3.532, 8.152, 10.345], [0.594, 5.481, 10.478], [5.188, 0.937, 6.28], [2.926, 6.287, 1.185], [7.083, 8.558, 2.815], [5.05, 2.758, 3.575], [8.094, 4.614, 10.361], [7.357, 10.123, 7.741], [0.792, 8.417, 0.765], [7.351, 2.295, 4.971], [6.786, 8.892, 5.381], [8.842, 1.745, 10.377], [6.353, 2.163, 1.002], [6.046, 6.661, 1.047], [3.715, 5.664, 9.118], [2.172, 10.492, 3.301], [2.937, 7.105, 5.444], [4.517, 4.283, 6.505], [2.252, 2.412, 2.65], [0.366, 0.467, 1.125], [3.96, 9.681, 5.156], [3.229, 1.973, 8.548], [4.13, 8.346, 2.943], [8.774, 1.57, 2.667], [1.65, 7.771, 8.265], [9.436, 3.956, 5.121], [8.395, 10.058, 1.033], [10.327, 9.594, 9.546], [9.726, 6.321, 8.58], [5.125, 7.024, 7.307], [0.582, 9.021, 5.223], [3.568, 0.736, 0.735], [4.722, 4.521, 1.389], [0.408, 1.882, 9.136], [1.303, 7.114, 3.363], [5.427, 0.74, 9.858], [1.612, 0.045, 6.883], [9.223, 8.439, 6.934], [1.164, 4.129, 4.903], [9.032, 7.459, 0.206], [1.233, 4.283, 7.758], [7.663, 4.298, 2.555], [5.714, 9.624, 0.628], [9.217, 10.396, 4.683], [3.387, 5.15, 3.632], [0.323, 6.184, 6.08], [2.269, 10.474, 9.734], [7.169, 8.071, 9.462], [0.188, 1.388, 4.706], [2.66, 3.531, 10.874]], "Sn": [[2.389, 8.721, 4.185], [4.144, 10.023, 10.377], [9.443, 1.661, 8.481], [0.962, 6.581, 1.401], [6.922, 2.44, 2.965], [4.588, 6.435, 2.482], [7.224, 8.268, 0.674], [4.12, 2.245, 10.372], [3.603, 7.614, 8.432], [5.495, 9.617, 3.869], [9.108, 8.164, 9.041], [5.989, 0.564, 7.965]], "Zn": [[9.245, 5.056, 3.498], [1.06, 3.66, 9.706], [3.334, 0.313, 6.032], [7.171, 2.754, 10.172], [6.75, 4.83, 0.941], [1.266, 8.831, 9.858], [9.78, 1.527, 1.049], [2.87, 3.434, 7.152], [7.727, 3.682, 6.202], [6.266, 8.488, 7.709], [5.348, 4.881, 8.196], [6.707, 0.3, 0.905], [9.592, 5.546, 0.241], [0.778, 6.1, 8.42], [5.022, 2.689, 5.483], [4.619, 6.062, 5.627], [10.316, 9.741, 0.621], [8.374, 10.418, 2.988], [9.305, 1.934, 4.578]]}}, "structure_relaxed_by_dft": {"cubic_cell_side_angstrom": 10.899, "positions_angstrom": {"Ga": [[3.643, 5.164, 10.69], [10.259, 7.606, 5.607], [1.763, 0.784, 8.611], [0.156, 10.747, 5.789], [7.311, 7.438, 4.268], [1.708, 2.319, 4.435], [8.472, 4.955, 8.556], [3.651, 3.608, 2.632], [2.042, 0.656, 1.8], [1.844, 5.788, 4.759], [8.287, 9.945, 6.192], [10.809, 4.268, 6.315]], "O": [[7.144, 5.03, 7.342], [4.657, 9.928, 8.115], [7.371, 2.126, 8.073], [5.381, 3.781, 9.799], [9.632, 0.468, 6.92], [6.303, 0.275, 3.042], [2.991, 2.056, 5.688], [10.419, 5.409, 2.058], [9.007, 6.869, 4.408], [9.546, 3.602, 7.761], [5.872, 6.294, 4.067], [3.631, 8.031, 9.792], [0.58, 5.419, 10.501], [5.317, 0.815, 6.099], [2.982, 6.383, 1.056], [7.016, 8.583, 2.812], [4.998, 2.81, 3.536], [8.079, 4.606, 10.342], [7.385, 10.117, 7.781], [0.826, 8.373, 0.758], [7.31, 2.29, 4.927], [6.728, 8.881, 5.396], [8.752, 1.709, 10.329], [6.244, 2.219, 0.983], [6.032, 6.675, 1.017], [3.496, 5.482, 8.882], [2.26, 10.514, 3.273], [2.966, 6.95, 5.747], [4.557, 4.191, 6.468], [2.226, 2.418, 2.645], [0.346, 0.44, 1.151], [3.881, 9.549, 5.234], [3.272, 1.943, 8.596], [4.107, 8.323, 3.001], [8.696, 1.57, 2.641], [1.398, 7.694, 8.156], [9.425, 3.88, 5.11], [8.298, 10.069, 0.99], [10.281, 9.608, 9.502], [9.649, 6.345, 8.569], [5.17, 6.957, 7.282], [0.59, 8.995, 5.204], [3.592, 0.72, 0.718], [4.708, 4.569, 1.384], [0.399, 1.865, 9.193], [1.411, 7.094, 3.409], [5.521, 0.791, 9.833], [1.607, 10.874, 6.982], [9.198, 8.435, 6.892], [1.259, 4.042, 4.948], [9.003, 7.486, 0.229], [1.22, 4.219, 7.762], [7.657, 4.303, 2.527], [5.582, 9.539, 0.568], [9.133, 10.402, 4.648], [3.36, 5.204, 3.608], [0.305, 6.11, 5.999], [2.234, 10.393, 9.799], [7.11, 8.068, 9.435], [0.219, 1.342, 4.711], [2.701, 3.532, 0.008]], "Sn": [[2.355, 8.754, 4.145], [4.152, 9.916, 10.125], [9.414, 1.665, 8.471], [1.018, 6.548, 1.422], [6.87, 2.473, 2.944], [4.58, 6.451, 2.436], [7.182, 8.282, 0.661], [4.194, 2.251, 10.426], [3.32, 7.305, 7.932], [5.432, 9.646, 3.941], [9.042, 8.202, 8.975], [6.012, 0.634, 7.894]], "Zn": [[9.211, 5.021, 3.531], [1.106, 3.608, 9.744], [3.415, 0.204, 6.27], [7.134, 2.779, 10.128], [6.721, 4.842, 0.924], [1.259, 8.733, 9.775], [9.701, 1.479, 1.033], [2.897, 3.417, 7.189], [7.712, 3.609, 6.214], [6.116, 8.532, 7.756], [5.364, 4.896, 8.133], [6.526, 0.308, 0.89], [9.534, 5.565, 0.315], [0.678, 5.972, 8.521], [4.986, 2.589, 5.428], [4.736, 5.923, 5.569], [10.263, 9.676, 0.613], [8.282, 10.391, 2.952], [9.272, 1.857, 4.552]]}}, "run_times": ["r²SCAN response to a field in our DFT code, 4 runs (102 to 104 atoms): 27 to 32 s each on one H100."]}